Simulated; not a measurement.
{"formula": "RhCu5", "space_group": "C2/m", "property": "electric field gradients and quadrupole couplings", "method": {"name": "r²SCAN", "program": "dft", "known_error": "In our tests on 74 crystals, 83 quadrupole couplings of various elements lay typically 10% from the measured ones, and within 25% four times in five, though small ones can be far off."}, "notes": ["The gradients are for atoms at rest. Vzz is the tensor's principal value of largest size. A coupling is the size of eQVzz/h, for the isotope's tabulated quadrupole moment Q (Stone, IAEA, INDC(NDS)-0833, 2021). A site's number counts its element's sites in the structure's order."], "caution": "Some of these results are doubtful; see the notes after them.", "values": {"sites": {"Rh": {"Vzz_1e21_V_per_m2": -1.88, "asymmetry": 0.08}, "Cu1": {"Vzz_1e21_V_per_m2": -2.28, "asymmetry": 0.2, "Vzz_axis": "along c (towards a neighbouring Rh)", "isotope": "63Cu", "quadrupole_coupling_size_MHz": 12.1, "highest_NQR_line_MHz": 6.11}, "Cu2": {"Vzz_1e21_V_per_m2": 2.43, "asymmetry": 0.3, "Vzz_axis": "at 42° to its shortest bond (to Cu)", "isotope": "63Cu", "quadrupole_coupling_size_MHz": 12.9, "highest_NQR_line_MHz": 6.55}, "Cu3": {"Vzz_1e21_V_per_m2": 1.12, "asymmetry": 0.69, "Vzz_axis": "at 31° to its shortest bond (to Cu)", "isotope": "63Cu", "quadrupole_coupling_size_MHz": 5.93, "highest_NQR_line_MHz": 3.19}}}, "structure": {"cell": {"a": 7.998, "b": 3.654, "c": 5.119, "beta": 107.07}, "sites": [["Rh", "2a", 0, 0, 0], ["Cu", "2c", 0, 0, 0.5], ["Cu", "4i", 0.3301, 0, 0.6623], ["Cu", "4i", 0.3342, 0, 0.1722]], "relaxed_in": "r²SCAN", "starting_structure": "a calculated one from the Alexandria database"}, "ground_state": {"method": "r²SCAN", "program": "dft", "energy_above_hull_meV_per_atom": 15, "magnetic_order": "none"}, "notes_on_the_results": {"notes": ["By Löwdin's projections, Cu1's d orbitals hold 9.78 electrons, and dxy + dx²−y² − (dxz + dyz)/2 − dz² is +0.03, with z along the axis of Vzz; Cu2's d orbitals hold 9.79 electrons, and dxy + dx²−y² − (dxz + dyz)/2 − dz² is 0.00, with z along the axis of Vzz; Cu3's d orbitals hold 9.76 electrons, and dxy + dx²−y² − (dxz + dyz)/2 − dz² is −0.01, with z along the axis of Vzz. These counts move charge from anions to cations, so they compare only between sites with like neighbours, and to about 0.03 electron. A positive imbalance makes Vzz more positive, but uneven p orbitals, which aren't counted, often outweigh it.", "At Rh, a coarser mesh of k-points may change the gradient by up to a quarter, or by 0.04 × 10²¹ V/m² where it is small."]}, "run_times": {"this_property": ["r²SCAN single point with electric field gradients, 2 runs (6 atoms): 32 s (2,800 k-points) and 42 s (6,534 k-points) on 16 vCPUs (AMD EPYC).", "r²SCAN single point (6 atoms, 1,280 k-points): 39 s on 4 vCPUs (AMD EPYC).", "Together these used 22 vCPU-minutes."]}}